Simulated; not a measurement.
{"formula": "C5H8BF3N2", "space_group": "P2_1/m", "property": "spin–orbit splittings at the band edges", "method": {"name": "r²SCAN with spin–orbit coupling", "program": "dft", "known_error": "In our tests on 11 semiconductors with no atom heavier than tellurium, r²SCAN's split-off energies were typically 5% under the measured ones (in Carrier and Wei, arXiv:cond-mat/0403409), while its gaps are usually too narrow, and its spin splittings have had only one test against measurement (Sakano et al., arXiv:1205.3005)."}, "notes": ["The bands, and so the gap, were made self-consistent with spin–orbit coupling, with no atom moved.", "The crystal has an inversion, which with time reversal keeps every level twofold, so no band's spins are split.", "Coordinates of k are in the reciprocal axes of the conventional cell.", "The remaining notes are on the crystal's structure and ground state.", "In a crystal of molecules, the gap in r²SCAN+rVV10 was typically 35 to 45% narrower than by G₀W₀ in our tests."], "values": {"r²SCAN_gap_without_the_coupling_eV": 4.3, "r²SCAN_gap_with_the_coupling_eV": 4.3, "valence_top_at": "near k = (0, 0, 0.42)", "conduction_bottom_at": "Γ", "valence_spin_splitting_meV": 0, "valence_spin_splitting_coefficient_α_eV_Å": 0, "conduction_spin_splitting_meV": 0, "conduction_spin_splitting_coefficient_α_eV_Å": 0}, "structure": {"cell": {"a": 7.045, "b": 6.638, "c": 7.396, "beta": 104.91}, "sites": [["C", "2e", 0.0621, 0.25, 0.4021], ["C", "2e", 0.2166, 0.25, 0.5558], ["C", "2e", 0.261, 0.25, 0.9023], ["C", "2e", 0.6954, 0.25, 0.3457], ["C", "2e", 0.9424, 0.25, 0.6542], ["H", "2e", 0.0558, 0.25, 0.2553], ["H", "2e", 0.3725, 0.25, 0.5707], ["H", "2e", 0.4137, 0.25, 0.8965], ["H", "2e", 0.7047, 0.25, 0.2012], ["H", "4f", 0.2311, 0.1161, 0.9753], ["H", "4f", 0.3825, 0.6163, 0.6276], ["B", "2e", 0.7829, 0.25, 0.7791], ["N", "2e", 0.14, 0.25, 0.7093], ["N", "2e", 0.8952, 0.25, 0.4657], ["F", "2e", 0.8776, 0.25, 0.9705], ["F", "4f", 0.3375, 0.5781, 0.2638]], "relaxed_in": "r²SCAN+rVV10", "starting_structure": "a measured one from the Crystallography Open Database"}, "ground_state": {"method": "r²SCAN+rVV10", "program": "dft", "energy_above_hull_meV_per_atom": 183, "magnetic_order": "none"}, "notes_on_the_results": {"notes": ["Without the coupling, neither edge is a threefold level that lies clear of the other bands, so no split-off energy is given.", "The remaining notes are on the crystal's structure and ground state.", "Its volume ends 6% smaller than in the measured structure from which it began. The calculation leaves out thermal and zero-point expansion."]}, "run_times": {"this_property": ["r²SCAN single point (38 atoms, 30 k-points): 17 s on 4 vCPUs (Intel Xeon).", "r²SCAN single point (38 atoms, 120 k-points): 9 s on 16 vCPUs (AMD EPYC).", "r²SCAN single point with band energies, 2 runs (38 atoms, 30 k-points): 5 s (bands at 13 k-points) and 9 s (bands at 79 k-points) on 16 vCPUs (AMD EPYC).", "r²SCAN+SOC single point with band energies (38 atoms, 30 k-points, with a search for the band edges over many further k-points): 17 s on 16 vCPUs (AMD EPYC).", "Together these used 12 vCPU-minutes."]}}